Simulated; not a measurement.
{"formula": "Rh4AsP", "space_group": "R-3m", "property": "relaxed structure and formation energy", "method": {"name": "r²SCAN", "program": "dft", "known_error": "On compounds other than oxides and halides in our tests, it missed measured formation enthalpies by 0.06 eV per atom and volumes by 1.6% on average. Its competing phases and elements may have used any of our builds. Put on one zero, their energies agreed within 0.13 meV per atom in nine of ten, but about one magnetic run in fifty ended in another state."}, "notes": ["A learned potential took the relaxation's first steps, and DFT finished it. No distortion of lower symmetry was looked for, except any that an order of spins or orbitals brings, so the crystal may be unstable against one.", "The hull is built from a list of measured and predicted phases of these elements, in the same method. Most of those were relaxed by a learned potential and then loosely by DFT, which in a few left the potential's cell as it was.", "In our tests the cohesive energies of 22 transition metals missed by 0.4 eV per atom on average, and a compound carries its elements' errors in proportion.", "The states at the Fermi level are averaged over about 0.1 eV.", "A label such as Rh1 counts that element's sites, in the structure's order.", "The formation energy is relative to fcc Rh, black As (not its usual form) and black P (measured enthalpies usually start from red P or else from white P, which lies higher).", "Our list of phases has no other structure of this formula, so none was compared.", "The relaxed crystal is itself among the listed phases, one from the Materials Project."], "values": {"formation_energy_eV_per_atom": -0.677, "energy_above_hull_meV_per_atom": 7, "cohesive_energy_eV_per_atom": 5.35, "band_gap_eV": 0.0, "states_at_fermi_level_per_eV_per_atom": 0.32, "unenhanced_sommerfeld_coefficient_mJ_per_K2_per_mol_of_atoms": 0.76, "density_g_per_cm3": 9.78, "volume_Å3_per_atom": 14.64, "magnetic_order": "none", "dimensions_of_bonding": 3, "is_polar": false, "nearest_neighbours_Å": {"Rh–P": 2.36, "Rh–As": 2.45}, "neighbours": {"Rh1": "3 P at 2.41 Å, 1 As at 2.48 Å and 6 Rh (3 at 2.74 and 3 at 2.80 Å) [RhP₃As tetrahedron]", "Rh2": "1 P at 2.36 Å, 3 As at 2.45 Å and 6 Rh (3 at 2.80 and 3 at 2.87 Å) [RhPAs₃ tetrahedron]", "As": "8 Rh (6 at 2.45 and 2 at 2.48 Å) [AsRh₈ cube]", "P": "8 Rh (2 at 2.36 and 6 at 2.41 Å) [PRh₈ cube]"}, "lowest_mixture_of_other_formulas": [{"formula": "Rh2As", "space_group": "Fm-3m", "share_of_atoms": 0.5, "formation_energy_eV_per_atom": -0.525, "structure_is_from": "the Materials Project"}, {"formula": "Rh2P", "space_group": "Fm-3m", "share_of_atoms": 0.5, "formation_energy_eV_per_atom": -0.844, "structure_is_from": "the Materials Project"}], "energy_above_that_mixture_meV_per_atom": 7}, "structure": {"cell": {"a": 3.96, "c": 19.401}, "sites": [["Rh", "6c", 0, 0, 0.1278], ["Rh", "6c", 0, 0, 0.3782], ["As", "3a", 0, 0, 0], ["P", "3b", 0, 0, 0.5]], "relaxed_in": "r²SCAN", "before_relaxation": {"source": "a calculated one from the Materials Project", "space_group": "R-3m", "cell": {"a": 3.96, "c": 19.443}, "sites": [["Rh", "6c", 0, 0, 0.1278], ["Rh", "6c", 0, 0, 0.3783], ["As", "3a", 0, 0, 0], ["P", "3b", 0, 0, 0.5]]}}, "notes_on_the_results": {"notes": ["Through its 1 As and 3 P, Rh1 shares edges with 6 Rh, and corners with 16 Rh (Rh–P/As–Rh 108 to 180°). Through its 3 As and 1 P, Rh2 shares edges with 6 Rh, and corners with 16 Rh (Rh–P/As–Rh 108 to 180°).", "No lower state came from starting with parallel spins."]}, "run_times": {"relaxation_and_ground_state": ["The learned potential PET-MAD, first guess at the structure, which DFT may not use (6 atoms): 16 s on 4 vCPUs (AMD EPYC).", "r²SCAN single point, 4 runs (6 atoms): from 4 s (108 k-points, spin-polarised) to 8 s (392 k-points, spin-polarised, light settings) on 4 vCPUs, summing to 23 s.", "r²SCAN single point (6 atoms, 1,323 k-points): 18 s on 16 vCPUs (Intel Xeon).", "r²SCAN relaxation (6 atoms, 500 k-points, 5 steps): 14 s on 16 vCPUs (Intel Xeon).", "r²SCAN single point with band energies (6 atoms, 500 k-points, bands at 266 k-points): 16 s on 4 vCPUs (Intel Xeon 6975P-C).", "Together these used 12 vCPU-minutes."]}}